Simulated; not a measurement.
{"formula": "K2CuP4O12", "space_group": "Cc", "property": "relaxed structure and formation energy", "method": {"name": "r²SCAN", "program": "dft", "known_error": "On oxides and halides in our tests, it missed measured formation enthalpies by 0.07 eV per atom and volumes by 1% on average. Its competing phases and elements may have used any of our builds. Put on one zero, their energies agreed within 0.13 meV per atom in nine of ten, but about one magnetic run in fifty ended in another state."}, "notes": ["A learned potential took the relaxation's first steps, and DFT finished it. No distortion of lower symmetry was looked for, except any that an order of spins or orbitals brings, so the crystal may be unstable against one.", "The hull is built from a list of measured and predicted phases of these elements, in the same method. Most of those were relaxed by a learned potential and then loosely by DFT, which in a few left the potential's cell as it was.", "In our tests the cohesive energies of 22 transition metals missed by 0.4 eV per atom on average, and a compound carries its elements' errors in proportion.", "A label such as K1 counts that element's sites, in the structure's order.", "The formation energy is relative to bcc K, fcc Cu, black P (measured enthalpies usually start from red P or else from white P, which lies higher) and O₂ molecules.", "Our list of phases has no other structure of this formula, so none was compared.", "r²SCAN can choose the wrong magnetic order, or give one to a crystal that really has none."], "caution": "Some of these results are doubtful; see the notes after them.", "structure": {"cell": {"a": 10.908, "b": 12.197, "c": 7.946, "beta": 100.23}, "sites": [["K", "4a", 0, 0.1285, 0], ["K", "4a", 0.1964, 0.361, 0.8059], ["Cu", "4a", 0.3636, 0.159, 0.1501], ["P", "4a", 0.0268, 0.1583, 0.48], ["P", "4a", 0.1834, 0.3144, 0.3223], ["P", "4a", 0.2477, 0.0698, 0.7317], ["P", "4a", 0.4799, 0.074, 0.5944], ["O", "4a", -0.0023, 0.353, 0.9519], ["O", "4a", 0.0777, 0.2238, 0.3306], ["O", "4a", 0.0988, 0.4176, 0.2472], ["O", "4a", 0.1458, 0.0877, 0.5621], ["O", "4a", 0.2158, 0.1354, 0.8745], ["O", "4a", 0.2533, 0.2793, 0.1843], ["O", "4a", 0.2524, 0.3438, 0.4929], ["O", "4a", 0.2621, 0.0521, 0.2489], ["O", "4a", 0.3699, 0.1231, 0.6802], ["O", "4a", 0.4326, 0.419, 0.8911], ["O", "4a", 0.4622, 0.0466, 0.0643], ["O", "4a", 0.4957, 0.2645, 0.1131]], "relaxed_in": "r²SCAN", "before_relaxation": {"source": "a calculated one from the Materials Project", "space_group": "Cc", "cell": {"a": 10.94, "b": 12.376, "c": 8.278, "beta": 98.98}, "sites": [["K", "4a", 0, 0.1288, 0], ["K", "4a", 0.1947, 0.3626, 0.7905], ["Cu", "4a", 0.3619, 0.1563, 0.1468], ["P", "4a", 0.0243, 0.1601, 0.4814], ["P", "4a", 0.1808, 0.3125, 0.3168], ["P", "4a", 0.2436, 0.0718, 0.7219], ["P", "4a", 0.4808, 0.0755, 0.5929], ["O", "4a", 0.0018, 0.3539, 0.9541], ["O", "4a", 0.0745, 0.2231, 0.3322], ["O", "4a", 0.0963, 0.4147, 0.2428], ["O", "4a", 0.1443, 0.0904, 0.5576], ["O", "4a", 0.2094, 0.1356, 0.8607], ["O", "4a", 0.2493, 0.2749, 0.1812], ["O", "4a", 0.2503, 0.3448, 0.4783], ["O", "4a", 0.2575, 0.0496, 0.2375], ["O", "4a", 0.3675, 0.1251, 0.6729], ["O", "4a", 0.4293, 0.4173, 0.9013], ["O", "4a", 0.4641, 0.0448, 0.066], ["O", "4a", 0.4949, 0.2615, 0.1103]]}}, "values": {"formation_energy_eV_per_atom": -2.235, "energy_above_hull_meV_per_atom": 0, "cohesive_energy_eV_per_atom": 5.04, "band_gap_eV": 1.77, "gap_is_direct": false, "least_direct_gap_eV": 1.78, "density_g_per_cm3": 2.92, "volume_Å3_per_atom": 13.69, "magnetic_order": "ferromagnetic", "kind_of_order_is_decided_in_this_method": false, "net_moment_μB_per_formula_unit": 1.0, "dimensions_of_bonding": 3, "is_polar": true, "nearest_neighbours_Å": {"P–O": 1.47, "Cu–O": 1.94, "K–O": 2.64}, "neighbours": {"K1": "11 O at 2.71 to 3.52 Å [1 more O at 3.74 Å]", "K2": "8 O at 2.64 to 3.12 Å [1 more O at 3.70 Å]", "Cu": "6 O (4 at 1.94 to 1.99 and 2 at 2.49 to 2.58 Å) [CuO₆ octahedron, uneven bonds, angles 82 to 108°]", "P1, P2, P3 and P4": "4 O at 1.47 to 1.61 Å", "O1 and O5": "1 P at 1.48 Å, 1 Cu at 2.49 to 2.58 Å and 2 K at 2.64 to 2.81 Å", "O2, O3 and O4": "2 P at 1.60 to 1.61 Å (131 to 144° apart) and 1 K at 2.86 to 3.07 Å", "O6, O8 and O11": "1 P at 1.50 Å, 1 Cu at 1.94 to 1.96 Å (P–O–Cu 133 to 136°) and 1 K at 3.12 to 3.31 Å", "O7": "1 P at 1.47 Å and 2 K at 2.67 and 2.71 Å", "O9": "2 P at 1.60 Å (133° apart)", "O10": "1 P at 1.48 Å and 3 K (1 at 2.64, 1 at 2.76 and 1 at 3.37 Å)", "O12": "1 P at 1.50 Å, 1 Cu at 1.99 Å (P–O–Cu 140°) and 2 K at 2.88 and 3.33 Å"}, "shortest_distances_of_other_pairs_Å": {"K–P": 3.52, "K–Cu": 3.63}, "lowest_mixture_of_other_formulas": [{"formula": "KPO3", "space_group": "P2_1/c", "share_of_atoms": 0.526, "formation_energy_eV_per_atom": -2.45, "structure_is_from": "the Materials Project"}, {"formula": "CuP2O6", "space_group": "C2/c", "share_of_atoms": 0.474, "formation_energy_eV_per_atom": -1.973, "structure_is_from": "the Materials Project"}], "energy_above_that_mixture_meV_per_atom": -11}, "measured": ["Measured: density 2.91 g/cm³ (single crystal, X-ray diffraction).", "Measured: volume 13.70 Å³/atom (diffraction)."], "notes_on_the_results": {"notes": ["The lowest orders that were compared lie within 1 meV per magnetic atom of each other, so in this method the crystal would order only below about 10 K, if at all, unless other pairs of spins couple more strongly.", "Through its 6 O, Cu shares corners with 6 P. Through their 4 O, P1 and P2 each share corners with 1 Cu and 2 P (P–O–P 131 to 144°). Through their 4 O, P3 and P4 each share corners with 2 Cu and 2 P (P–O–P 131 to 144°). That count leaves out K.", "The relaxed crystal is itself among the listed phases, one from the Materials Project, and the Materials Project or the COD lists a sample in its space group.", "The magnetic order is undecided, since the lowest states are too close to rank with confidence.", "The band gap is indirect, from Γ to the zone-boundary point k = (0, 1, 0). Both edges of the gap belong to the minority spin. The least direct gap within one spin lies at Γ. Here k is in the reciprocal axes of the conventional cell.", "Without a U, the gap in r²SCAN of a compound with moments on an open d shell can be several times too narrow."]}, "run_times": {"relaxation_and_ground_state": ["The learned potential PET-MAD, first guess at the structure, which DFT may not use (38 atoms): 28 s on 4 vCPUs (AMD EPYC).", "r²SCAN single point, 15 runs (spin-polarised): from 18 s (38 atoms, 24 k-points, light settings) to 74 s (38 atoms, 75 k-points) on 16 vCPUs (AMD EPYC), summing to 7.7 min.", "r²SCAN single point (38 atoms, 24 k-points, light settings): 25 s on 4 vCPUs (AMD EPYC).", "r²SCAN relaxation (38 atoms, 24 k-points, spin-polarised, 8 steps): 49 s on 16 vCPUs (AMD EPYC).", "r²SCAN single point with band energies, 2 runs (38 atoms, 75 k-points, spin-polarised): 71 s (bands at 18 k-points) and 92 s (bands at 49 k-points) on 16 vCPUs (AMD EPYC).", "Together these used 3.0 vCPU-hours."]}}